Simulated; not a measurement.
{"formula": "C18H42N4O4", "space_group": "P-1", "property": "orbital make-up of the electronic states", "method": {"name": "r²SCAN+rVV10, with Löwdin's projections of the states", "program": "our DFT code", "known_error": "In our tests on 61 crystals, our DFT code and VASP agreed within 0.05 eV on a centre and 1 point on a share nine times in ten, but another choice of orbitals often changes a share by 10 to 60% of itself, and typically moves a centre by 0.1 eV, or by 0.3 for an early metal's d and 0.7 for a metal's p."}, "notes": ["Our DFT code projects the states on free atoms' orbitals, made orthogonal by Löwdin's method, and our own script averages over energy, so counts and shares are approximate.", "A shell's centre is the mean energy of the middle 80% of its filled states, over all its element's atoms, and its marks are the means around their 10% and 90% points. Its count includes its share of the bonds, so a formally empty shell has one too.", "What a shell has below the lowest energy that is counted, as in the 2s bands of N, O and F, is left out, so its count can be short.", "Energies are from the valence-band top, and states are counted down to −12 eV. A shell may have gaps between its marks, so its centre is a mean and needn't be a level. Weight in a distant band can pull a mark far out, and the centre too.", "The shares of the highest filled and the lowest empty state are means over any states that are degenerate with them. Those within 0.3 eV can differ, since a flatter band nearby can outweigh that state.", "The rest of the states lies in shells that aren't named, such as most elements' outer s, or in no orbital, as between the atoms.", "The remaining notes are on the crystal's structure and ground state.", "In a crystal of molecules, the gap in r²SCAN+rVV10 was typically 35 to 45% narrower than by G₀W₀ in our tests."], "values": {"filled_shells": {"C 2p": {"electrons_per_atom": 2.9, "centre_eV": -3.77, "lower_mark_eV": -7.8, "upper_mark_eV": -1.2}, "H 1s": {"electrons_per_atom": 0.7, "centre_eV": -4.43, "lower_mark_eV": -9.0, "upper_mark_eV": -1.3}, "O 2p": {"electrons_per_atom": 4.8, "centre_eV": -2.81, "lower_mark_eV": -7.3, "upper_mark_eV": -0.4}, "N 2p": {"electrons_per_atom": 4.2, "centre_eV": -4.47, "lower_mark_eV": -8.8, "upper_mark_eV": -0.1}}, "shares_within_0.3_eV_of_the_valence_band_top_percent": {"N 2p": 80, "O 2p": 12, "C 2p": 5, "H 1s": 1, "the rest": 1}, "shares_within_0.3_eV_of_the_conduction_band_bottom_percent": {"C 2p": 38, "H 1s": 18, "N 2p": 15, "O 2p": 7, "the rest": 22}, "shares_of_the_highest_filled_state_percent": {"N 2p": 83, "O 2p": 10, "C 2p": 5, "H 1s": 1, "the rest": 1}, "shares_of_the_lowest_empty_state_percent": {"C 2p": 39, "H 1s": 17, "N 2p": 16, "O 2p": 7, "the rest": 21}}, "structure": {"cell": {"a": 5.106, "b": 7.295, "c": 14.645, "alpha": 105, "beta": 93.25, "gamma": 104.41}, "sites": [["C", "2i", -0.0034, 0.1119, 0.2813], ["C", "2i", 0.0687, 0.2502, 0.2189], ["C", "2i", 0.1656, 0.669, 0.8036], ["C", "2i", 0.1525, 0.8822, 0.3623], ["C", "2i", 0.2266, 0.024, 0.3018], ["C", "2i", 0.3084, 0.6563, 0.4462], ["C", "2i", 0.3829, 0.7963, 0.3848], ["C", "2i", 0.4627, 0.4305, 0.5309], ["C", "2i", 0.4738, 0.7709, 0.065], ["H", "2i", 0.0278, 0.2378, 0.6747], ["H", "2i", 0.058, 0.8088, 0.6512], ["H", "2i", 0.0913, 0.9583, 0.4292], ["H", "2i", 0.1256, 0.1712, 0.152], ["H", "2i", 0.1264, 0.5365, 0.4106], ["H", "2i", 0.1367, 0.6425, 0.9322], ["H", "2i", 0.1862, 1.0077, 0.7535], ["H", "2i", 0.112, 0.1825, 0.943], ["H", "2i", 0.2112, 0.5748, 0.7387], ["H", "2i", 0.2472, 0.3734, 0.2541], ["H", "2i", 0.2496, 0.7349, 0.5131], ["H", "2i", 0.2816, 0.9464, 0.2341], ["H", "2i", 0.2782, 0.0416, 0.9937], ["H", "2i", 0.2806, 0.3107, 0.4955], ["H", "2i", 0.2735, 0.5734, 0.1286], ["H", "2i", 0.3504, 0.7901, 0.8343], ["H", "2i", 0.4092, 0.143, 0.3377], ["H", "2i", 0.3785, 0.4147, 0.8745], ["H", "2i", 0.4043, 0.51, 0.5977], ["H", "2i", 0.4432, 0.7195, 0.3179], ["H", "2i", 0.4365, 0.0833, 0.5789], ["O", "2i", 0.1036, 0.55, 0.8679], ["O", "2i", 0.262, 0.8181, 0.0415], ["N", "2i", 0.2866, 0.151, 0.9617], ["N", "2i", 0.462, 0.6422, 0.1165]], "relaxed_in": "r²SCAN+rVV10", "starting_structure": "a measured one from the Crystallography Open Database"}, "ground_state": {"method": "r²SCAN+rVV10", "program": "our DFT code", "energy_above_hull_meV_per_atom": 53, "magnetic_order": "none"}, "notes_on_the_results": {"notes": ["The remaining notes are on the crystal's structure and ground state.", "Its volume ends 8% smaller than in the measured structure from which it began. The calculation leaves out thermal and zero-point expansion."]}, "run_times": {"this_property": ["Our DFT code, r²SCAN+rVV10 single point with density of states (68 atoms, 60 k-points, 384-point k-mesh for the density of states): 1.8 min on 16 vCPUs (AMD EPYC)."]}}